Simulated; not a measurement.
{"formula": "Sr3SnBr4F4", "space_group": "P4mm", "property": "refractive index and optical absorption", "method": {"name": "r²SCAN by independent particles, moved to HSE06's gap, without excitons, local fields, phonons or spin–orbit coupling", "program": "dft", "known_error": "In our tests on 54 crystals with direct gaps over 1.2 eV, it missed the refractive index measured below the gap by 3% on average, while Abbe numbers were about a quarter too high, and absorption near the edge was often only half the measured."}, "notes": ["The onsets share the error of HSE06's gap. In our tests on 31 oxides and halides of Zn, Cd, Ga, In, Ge, Sn or Sb, HSE06's gap was nearly always narrower than the measured one, by 0.55 eV on average.", "The remaining notes are on the crystal's structure and ground state.", "The gap of a halide in r²SCAN is typically 25 to 35% too narrow, by our tests."], "caution": "Some of these results are doubtful; see the notes after them.", "values": {"refractive_index_at_long_wavelengths": 1.91, "electronic_permittivity": 3.64, "refractive_index_at_589_nm": 1.96, "refractive_index_at_589_nm_by_polarisation": {"across c": 1.99, "along c": 1.9}, "birefringence_at_long_wavelengths": 0.082, "birefringence_at_589_nm": 0.096, "abbe_number": 23, "onset_of_direct_absorption_at_1_per_μm_eV": 4.3, "onset_above_band_gap_eV": 0.51, "onset_of_direct_absorption_at_10_per_μm_eV": 4.74, "direct_absorption_at_589_nm_per_μm": 0, "efficiency_of_an_ideal_solar_cell_0.5_μm_thick_by_direct_absorption_percent": 0.0}, "structure": {"cell": {"a": 4.177, "c": 15.086}, "sites": [["Sr", "1a", 0, 0, 0], ["Sr", "1a", 0, 0, 0.5011], ["Sr", "1b", 0.5, 0.5, 0.6837], ["Sn", "1b", 0.5, 0.5, 0.1842], ["Br", "1a", 0, 0, 0.2633], ["Br", "1a", 0, 0, 0.7677], ["Br", "1b", 0.5, 0.5, 0.4186], ["Br", "1b", 0.5, 0.5, 0.9178], ["F", "2c", 0.5, 0, 0.0912], ["F", "2c", 0.5, 0, 0.593]], "relaxed_in": "r²SCAN", "starting_structure": "a calculated one, made by putting other elements into a structure from the Materials Project or the Crystallography Open Database and relaxing it with the learned potential PET-OMat"}, "ground_state": {"method": "r²SCAN", "program": "dft", "energy_above_hull_meV_per_atom": 28, "magnetic_order": "none"}, "notes_on_the_results": {"notes": ["Every transition is moved up by 0.57 eV, which makes the least direct gap 4.29 eV, as in HSE06. The band gap in HSE06 is 3.79 eV, and without phonons nothing is absorbed between the two.", "The transition across r²SCAN's least direct gap, at Z, is allowed: its Kane energy 2|p|²/m is 1.07 eV, as a mean over polarisations (0.00 across c and 3.2 along c).", "The polarisations' onsets lie close together: their spread, from where one reaches 1 per μm to where all do, is 0.05 eV.", "Up to 11 eV, the mean ε₂, smoothed by 0.1 eV, has peaks of 3.8 at 5.0 eV, 3.5 at 5.9 eV and 5.8 at 8.5 eV.", "Spin–orbit coupling, which is left out, narrows the least direct gap by 0.08 eV, and may move the onsets by as much."]}, "run_times": {"this_property": ["HSE06 single point with band energies (12 atoms, 36 k-points, bands at 3 k-points): 22 s on 16 vCPUs (Intel Xeon).", "r²SCAN single point with independent-particle optics (12 atoms, 64 k-points, 16-point k-mesh for the optics, 115 bands, k·p interpolation between the k-points): 31 s on 4 vCPUs (AMD EPYC).", "r²SCAN single point with independent-particle optics (12 atoms, 64 k-points, 1 k-point for the optics, 41 empty bands): 11 s on 4 vCPUs (AMD EPYC).", "Together these used 8.7 vCPU-minutes."]}}